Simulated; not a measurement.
{"formula": "Ni", "space_group": "P6_3/mmc", "property": "relaxed structure and formation energy", "method": {"name": "r²SCAN", "program": "dft", "known_error": "On elements in our tests, it missed measured volumes by 1.5% on average."}, "notes": ["A learned potential took the relaxation's first steps, and DFT finished it. No distortion of lower symmetry was looked for, except any that an order of spins or orbitals brings, so the crystal may be unstable against one.", "The hull is built from a list of measured and predicted phases of these elements, in the same method. Most of those were relaxed by a learned potential and then loosely by DFT, which in a few left the potential's cell as it was.", "In our tests the cohesive energies of 22 transition metals missed by 0.4 eV per atom on average, and a compound carries its elements' errors in proportion.", "The states at the Fermi level are averaged over about 0.1 eV.", "A real form can lie above another if it is made at high pressure or temperature. DFT can also misrank two forms, as r²SCAN puts rutile above anatase, and hcp Co above bcc.", "r²SCAN can give a metal moments that are too large, or that the real one lacks, and can choose the wrong order."], "structure": {"cell": {"a": 2.446, "c": 4.071}, "sites": [["Ni", "2c", "1/3", "2/3", 0.25]], "relaxed_in": "r²SCAN", "before_relaxation": {"source": "a calculated one from the Materials Project", "space_group": "P6_3/mmc", "cell": {"a": 2.448, "c": 4.073}, "sites": [["Ni", "2c", "1/3", "2/3", 0.25]]}}, "values": {"formation_energy_eV_per_atom": 0.046, "energy_above_hull_meV_per_atom": 47, "cohesive_energy_eV_per_atom": 4.61, "band_gap_eV": 0.0, "states_at_fermi_level_per_eV_per_atom": 1.53, "unenhanced_sommerfeld_coefficient_mJ_per_K2_per_mol_of_atoms": 3.62, "density_g_per_cm3": 9.24, "volume_Å3_per_atom": 10.55, "magnetic_order": "ferromagnetic", "kind_of_order_is_decided_in_this_method": true, "net_moment_μB_per_formula_unit": 0.73, "dimensions_of_bonding": 3, "is_polar": false, "nearest_neighbours_Å": {"Ni–Ni": 2.45}, "neighbours": {"Ni": "12 Ni (6 at 2.45 and 6 at 2.48 Å) [anticuboctahedron]"}}, "measured": ["Measured on Ni (Fm-3m): Sommerfeld coefficient 7.02 mJ/(K²·mol of atoms) (low-temperature specific heat).", "Measured on Ni (Fm-3m): Sommerfeld coefficient 7.02 mJ/(K²·mol of atoms) (low temperature, low-temperature heat capacity).", "Measured on Ni (Fm-3m): Sommerfeld coefficient 7.28 mJ/(K²·mol of atoms) (low temperature).", "Measured on Ni (Fm-3m): band gap 0 eV (a metal, no gap).", "Measured on Ni (phase not stated): band gap 0 eV (a metal, no gap).", "Measured on Ni (Fm-3m): cohesive energy 4.47 eV per atom (heat of sublimation).", "Measured on Ni (Fm-3m): cohesive energy 101 kcal/mol (298 K).", "Measured on Ni (fcc, Fm-3m): cohesive energy 429.7 kJ/mol (heat of sublimation).", "Measured on Ni (Fm-3m): density 8906 kg/m³, or 8.906 g/cm³ (293 K, 99.9% pure).", "Measured on Ni (fc cubic, Fm-3m): density 8.91 g/cm³ (293 K).", "Measured on Ni (fcc, Fm-3m): density 8.9 g/cm³ (298 K).", "Measured on Ni (Fm-3m): saturation moment per atom 0.606 μB (extrapolated to 0 K).", "Measured on Ni (Fm-3m): saturation moment per atom 0.616 μB (near 0 K).", "Measured on Ni (Fm-3m): saturation moment per atom 0.6 μB (bulk).", "Measured on Ni (Fm-3m): volume 10.94 Å³/atom (293 K, diffraction).", "Measured on Ni (Fm-3m): volume 10.94 Å³/atom (diffraction)."], "notes_on_the_results": {"notes": ["The formation energy is relative to ferromagnetic fcc Ni.", "The crystal lies 47 meV per atom above another structure of this formula, a measured one (COD 9013024) in space group Fm-3m. That structure has a formation energy of 0.000 eV per atom and 10.5 Å³ per atom, and is listed with 1 atom in its primitive cell. On its own mesh of k-points, that structure's gap is zero in r²SCAN (a full calculation may find another magnetic order).", "The relaxed crystal is itself among the listed phases, one from the Materials Project, and the Materials Project or the COD lists a sample in its space group."]}, "run_times": {"relaxation_and_ground_state": ["r²SCAN single point, 11 runs: from 3 s (2 atoms, 486 k-points, spin-polarised) to 22 s (4 atoms, 1,650 k-points, spin-polarised, light settings) on 4 vCPUs, summing to 2.0 min.", "r²SCAN single point, 3 runs (spin-polarised): from 8 s (8 atoms, 1,100 k-points, light settings) to 23 s (8 atoms, 1,020 k-points) on 16 vCPUs (AMD EPYC), summing to 40 s.", "r²SCAN relaxation, 2 runs (spin-polarised, 5 steps): 39 s (4 atoms, 1,125 k-points) and 49 s (2 atoms, 4,800 k-points) on 4 vCPUs.", "r²SCAN relaxation, 3 runs (spin-polarised, 6 steps): from 30 s (8 atoms, 462 k-points) to 60 s (4 atoms, 5,832 k-points) on 16 vCPUs, summing to 2.0 min.", "r²SCAN single point with band energies (2 atoms, 11,664 k-points, bands at 687 k-points, spin-polarised): 35 s on 4 vCPUs (AMD EPYC).", "Together these used 59 vCPU-minutes."]}}